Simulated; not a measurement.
{"material": "amorphous Ti₀.₈Ca₀.₂O₁.₈ on Si", "family": "amorphous insulators on silicon, germanium and other cubic channels", "design": {"channel": "Si", "host": "Ti", "guest": "Ca", "share": 0.2, "nitrogen": 0}, "what": "one periodic stack of amorphous Ti₀.₈Ca₀.₂O₁.₈ and Si(001), with two interfaces", "formula": "Ca8Ti32O88Si88", "method": "A stack is periodic, with two abrupt interfaces on Si(001), and has no native oxide, interlayer, hydrogen or fixed charge. The insulator has just enough extra anions to take the electrons of the faces' cut bonds. The insulator was melted and quenched between the faces by the learned potential PET-MAD, with every mass set to 25 u, under restraints that keep the channel whole, its back bonds free of anions, the anions apart and the film unpolarised. Then r²SCAN relaxed it for up to about eight steps at one k-point, with the channel's inner planes held, and lined up the two sides by the potentials at their atoms. The insulator's edges are medians over 6 cells of the glass alone, which PET-MAD quenched and r²SCAN relaxed. They are from PBE0 with 1/ε∞ of exact exchange, in one snapshot of PET-MAD's zero-point and 300 K vibrations. The channel's edges are HSE06's at r²SCAN's lattice, with the valence edge raised as spin–orbit coupling raises r²SCAN's. The code is our DFT code, but for the channel's lattice and spin–orbit shift and the glass's ε∞, which are VASP's.", "check_against_measurements": {"summary": "This method failed its check, against internal photoemission from one group on 12 channels and photoemission from seven groups on silicon. Between channels, a change in the insulator's conduction edge over the channel's valence edge was 0.68 eV off (root mean square), where 0.5 was allowed and predicting no change gives 0.70. A change of insulator was 0.69 eV off for electrons, against 0.64, and 0.87 for holes, against 0.92. Without silica, both were about twice as far off as predicting no change. Against internal photoemission, the conduction edges of insulators other than silica lay 0.5 eV too low on silicon, on average, and 0.5 eV too high on germanium. Barriers for holes were 0.7 eV too high on average, and Al₂O₃'s and HfO₂'s on silicon 0.9 to 2.3 eV too high. Nine of the alloy channels weren't compared, SiGe among them. The channel's gap, which the barrier for electrons subtracts, is unchecked, as are the density, the permittivity and the bonds.", "properties": {}}, "caveats": ["The potential feels no long-range field, and it sets where the ions near the interface end up, and so the interface's dipole. Melting eight pairs again in r²SCAN moved their mean barriers by up to 0.7 eV, and the standard errors leave that out.", "A stack has a gap if r²SCAN gives it over 0.3 eV at its one k-point. The others are averaged in, and the mean is unsound if they are the majority.", "By our own rule, a cell is partly crystallised if its cations' strongest Bragg peak is over half a perfect crystal's. Glassy ones have 0.15 to 0.4 of it, and some lie between.", "The hybrid's gaps of these glasses can miss those of real films by about 2 eV either way. Silica's is 9.9 eV against a measured 8.9 (Afanas'ev and Stesmans, 2000)."], "against_photoemission": "This very pair wasn't compared. In the check's TiO₂ on Si, the barrier for holes is 1.13 eV above one group's measured value. This design may miss by another amount.", "this_stack": {"electron_barrier_ev": 0.64, "hole_barrier_ev": 3.165, "r2scan_gap_at_one_k_point_ev": 0.424}, "mean_of_all_stacks": {"electron_barrier_ev": 0.418, "hole_barrier_ev": 3.389, "percent_with_a_gap": 70.0}, "partly_crystallised": false, "strongest_bragg_peak_of_the_cations": 0.198, "mean_atom_of_the_channel_faces": {"bonds_to_insulator_anions": 2.0, "bonds_to_insulator_cations": 0.0, "bonds_along_the_face": 0.0, "share_with_under_four_bonds": 0.0}, "largest_force_left_ev_angstrom": 0.061, "quench_ps": 14.4, "structure_from_learned_potential": {"lattice_angstrom": [[10.88, 0.0, 0.0], [0.0, 10.88, 0.0], [0.0, 0.0, 29.947]], "sites_fractional": [["Si", 0.0209, 0.0157, 0.4549], ["Si", 0.2382, 0.2115, 0.4565], ["Si", 0.025, 0.5267, 0.4613], ["Si", 0.2302, 0.7385, 0.454], ["Si", 0.5289, 0.015, 0.4575], ["Si", 0.7361, 0.2232, 0.4546], ["Si", 0.5112, 0.5149, 0.4532], ["Si", 0.7289, 0.7098, 0.4567], ["Si", 0.1308, 0.3735, 0.4162], ["Si", 0.3813, 0.1146, 0.4095], ["Si", 0.1259, 0.8776, 0.4073], ["Si", 0.3714, 0.6258, 0.4091], ["Si", 0.6243, 0.3693, 0.4109], ["Si", 0.879, 0.1219, 0.4088], ["Si", 0.6322, 0.8688, 0.4126], ["Si", 0.8781, 0.6159, 0.4109], ["Si", 0.0021, 0.2552, 0.3658], ["Si", 0.2529, 0.9982, 0.3626], ["Si", 0.9972, 0.7491, 0.3644], ["Si", 0.2481, 0.4964, 0.365], ["Si", 0.4984, 0.2489, 0.3642], ["Si", 0.7519, 0.9964, 0.3644], ["Si", 0.5001, 0.7523, 0.3649], ["Si", 0.7497, 0.4953, 0.3646], ["Si", 0.125, 0.125, 0.3179], ["Si", 0.375, 0.375, 0.3179], ["Si", 0.125, 0.625, 0.3179], ["Si", 0.375, 0.875, 0.3179], ["Si", 0.625, 0.125, 0.3179], ["Si", 0.875, 0.375, 0.3179], ["Si", 0.625, 0.625, 0.3179], ["Si", 0.875, 0.875, 0.3179], ["Si", 0.0, 0.0, 0.2725], ["Si", 0.25, 0.25, 0.2725], ["Si", 0.0, 0.5, 0.2725], ["Si", 0.25, 0.75, 0.2725], ["Si", 0.5, 0.0, 0.2725], ["Si", 0.75, 0.25, 0.2725], ["Si", 0.5, 0.5, 0.2725], ["Si", 0.75, 0.75, 0.2725], ["Si", 0.125, 0.375, 0.2271], ["Si", 0.375, 0.125, 0.2271], ["Si", 0.125, 0.875, 0.2271], ["Si", 0.375, 0.625, 0.2271], ["Si", 0.625, 0.375, 0.2271], ["Si", 0.875, 0.125, 0.2271], ["Si", 0.625, 0.875, 0.2271], ["Si", 0.875, 0.625, 0.2271], ["Si", 0.0, 0.25, 0.1816], ["Si", 0.25, 0.0, 0.1816], ["Si", 0.0, 0.75, 0.1816], ["Si", 0.25, 0.5, 0.1816], ["Si", 0.5, 0.25, 0.1816], ["Si", 0.75, 0.0, 0.1816], ["Si", 0.5, 0.75, 0.1816], ["Si", 0.75, 0.5, 0.1816], ["Si", 0.125, 0.125, 0.1362], ["Si", 0.375, 0.375, 0.1362], ["Si", 0.125, 0.625, 0.1362], ["Si", 0.375, 0.875, 0.1362], ["Si", 0.625, 0.125, 0.1362], ["Si", 0.875, 0.375, 0.1362], ["Si", 0.625, 0.625, 0.1362], ["Si", 0.875, 0.875, 0.1362], ["Si", 0.9992, 0.0029, 0.087], ["Si", 0.252, 0.2503, 0.0918], ["Si", 0.9942, 0.501, 0.0905], ["Si", 0.2485, 0.7551, 0.0887], ["Si", 0.4975, 0.0, 0.0894], ["Si", 0.7568, 0.2489, 0.0916], ["Si", 0.4915, 0.5048, 0.0951], ["Si", 0.749, 0.7545, 0.0892], ["Si", 0.1288, 0.3778, 0.0485], ["Si", 0.3721, 0.1283, 0.0441], ["Si", 0.1295, 0.883, 0.0394], ["Si", 0.3745, 0.6209, 0.0463], ["Si", 0.623, 0.3828, 0.0564], ["Si", 0.8781, 0.1358, 0.0399], ["Si", 0.6267, 0.8825, 0.042], ["Si", 0.8671, 0.6228, 0.0433], ["Si", 0.0361, 0.2446, 0.9982], ["Si", 0.2396, 0.0311, 0.9916], ["Si", 0.0139, 0.7313, 0.0011], ["Si", 0.2237, 0.5213, 0.0014], ["Si", 0.5178, 0.2539, 0.0093], ["Si", 0.7206, 0.0419, 0.996], ["Si", 0.5174, 0.7267, 0.0037], ["Si", 0.7105, 0.5109, 0.0032], ["Ti", 0.9265, 0.7088, 0.6381], ["O", 0.8083, 0.0962, 0.5718], ["Ti", 0.9863, 0.9326, 0.8264], ["O", 0.4864, 0.2082, 0.8997], ["O", 0.5276, 0.4439, 0.6613], ["O", 0.8035, 0.2603, 0.701], ["Ti", 0.8971, 0.2706, 0.6508], ["Ti", 0.6373, 0.3089, 0.926], ["O", 0.3329, 0.1488, 0.8279], ["O", 0.4893, 0.3444, 0.9675], ["O", 0.0186, 0.3185, 0.9511], ["O", 0.3256, 0.6109, 0.6723], ["O", 0.2626, 0.065, 0.6547], ["O", 0.8277, 0.5891, 0.6589], ["O", 0.6079, 0.6577, 0.8125], ["Ti", 0.9312, 0.6958, 0.8981], ["O", 0.9344, 0.1028, 0.649], ["O", 0.4137, 0.5227, 0.7874], ["Ti", 0.7951, 0.259, 0.5589], ["O", 0.9893, 0.8813, 0.6049], ["O", 0.9529, 0.7657, 0.9529], ["Ti", 0.124, 0.4019, 0.906], ["O", 0.7037, 0.4891, 0.7295], ["O", 0.4323, 0.8344, 0.7876], ["O", 0.7803, 0.26, 0.8949], ["O", 0.618, 0.6234, 0.9814], ["O", 0.6867, 0.9657, 0.6329], ["Ti", 0.6826, 0.6921, 0.5613], ["Ti", 0.1818, 0.6724, 0.8674], ["Ti", 0.4361, 0.6823, 0.812], ["O", 0.159, 0.5152, 0.7461], ["Ca", 0.1721, 0.7237, 0.7363], ["O", 0.6226, 0.1581, 0.9861], ["O", 0.762, 0.001, 0.9465], ["Ti", 0.3486, 0.1299, 0.8898], ["Ti", 0.6607, 0.5644, 0.6612], ["O", 0.2857, 0.796, 0.4995], ["O", 0.1266, 0.1176, 0.4697], ["Ti", 0.8595, 0.9764, 0.617], ["O", 0.8088, 0.278, 0.4977], ["O", 0.1082, 0.1759, 0.7342], ["O", 0.5359, 0.7684, 0.5571], ["O", 0.031, 0.8759, 0.7551], ["Ca", 0.9768, 0.7782, 0.5341], ["Ti", 0.1887, 0.1494, 0.7878], ["O", 0.2343, 0.7863, 0.9049], ["O", 0.0119, 0.6285, 0.5883], ["O", 0.1954, 0.4401, 0.535], ["O", 0.9641, 0.3667, 0.7585], ["O", 0.5301, 0.1881, 0.6377], ["O", 0.7351, 0.4049, 0.9663], ["O", 0.2448, 0.6748, 0.8083], ["O", 0.9557, 0.3352, 0.5824], ["O", 0.8321, 0.5522, 0.898], ["Ca", 0.0916, 0.0021, 0.6888], ["O", 0.9738, 0.5002, 0.5115], ["O", 0.2178, 0.3197, 0.7858], ["O", 0.7893, 0.7755, 0.8784], ["O", 0.0846, 0.0718, 0.8286], ["Ti", 0.3454, 0.379, 0.5344], ["O", 0.606, 0.4325, 0.8902], ["O", 0.9049, 0.9792, 0.8746], ["Ca", 0.406, 0.1531, 0.6984], ["O", 0.8371, 0.7047, 0.7627], ["Ti", 0.721, 0.9279, 0.8912], ["Ti", 0.6946, 0.0586, 0.7864], ["O", 0.2876, 0.7749, 0.5939], ["O", 0.4034, 0.3753, 0.5929], ["O", 0.9913, 0.3625, 0.8661], ["Ti", 0.3915, 0.8458, 0.5454], ["O", 0.7891, 0.7753, 0.5939], ["O", 0.3097, 0.0137, 0.9432], ["O", 0.3164, 0.24, 0.502], ["O", 0.9649, 0.9438, 0.4956], ["O", 0.6575, 0.0123, 0.8429], ["O", 0.2238, 0.2605, 0.8993], ["O", 0.285, 0.029, 0.7598], ["O", 0.7843, 0.4606, 0.8112], ["O", 0.0254, 0.3566, 0.6725], ["O", 0.4688, 0.94, 0.6788], ["O", 0.3952, 0.9759, 0.5832], ["O", 0.2832, 0.3439, 0.6907], ["Ti", 0.6254, 0.8862, 0.6807], ["O", 0.447, 0.4691, 0.4992], ["Ti", 0.255, 0.4841, 0.7951], ["O", 0.395, 0.9653, 0.8658], ["O", 0.0666, 0.5826, 0.9023], ["Ti", 0.8304, 0.408, 0.868], ["Ca", 0.5817, 0.0606, 0.5718], ["O", 0.5795, 0.8523, 0.908], ["Ti", 0.4119, 0.0018, 0.7998], ["O", 0.0606, 0.6763, 0.6717], ["Ca", 0.397, 0.4166, 0.9025], ["Ti", 0.1121, 0.3526, 0.7247], ["Ti", 0.3313, 0.9255, 0.6405], ["Ti", 0.8055, 0.3415, 0.7528], ["O", 0.7532, 0.3263, 0.6206], ["O", 0.8723, 0.8552, 0.6777], ["O", 0.4243, 0.7826, 0.9669], ["O", 0.5287, 0.0844, 0.7685], ["Ti", 0.725, 0.5894, 0.7772], ["O", 0.1219, 0.6293, 0.9951], ["O", 0.6161, 0.614, 0.4693], ["O", 0.2233, 0.8326, 0.6741], ["O", 0.6326, 0.1206, 0.4712], ["O", 0.7003, 0.9391, 0.7332], ["O", 0.4242, 0.682, 0.8738], ["Ti", 0.0527, 0.4699, 0.5674], ["Ca", 0.9766, 0.1612, 0.8949], ["Ti", 0.2062, 0.6734, 0.6354], ["O", 0.6137, 0.7148, 0.6793], ["O", 0.1157, 0.648, 0.471], ["Ti", 0.3976, 0.8407, 0.9093], ["O", 0.6225, 0.2659, 0.5568], ["O", 0.85, 0.9657, 0.791], ["Ti", 0.8675, 0.8547, 0.7399], ["O", 0.78, 0.7273, 0.5076], ["O", 0.6512, 0.5599, 0.5975], ["O", 0.1229, 0.1264, 0.9824], ["O", 0.0335, 0.7672, 0.8508], ["O", 0.7543, 0.212, 0.7891], ["Ca", 0.6332, 0.6462, 0.8942], ["O", 0.1975, 0.5035, 0.6169], ["Ti", 0.3396, 0.4508, 0.6508], ["O", 0.2329, 0.4879, 0.8598], ["O", 0.2437, 0.464, 0.9518], ["O", 0.4821, 0.9616, 0.5046], ["Ti", 0.5731, 0.3251, 0.6143]]}, "structure_after_r2scan": {"lattice_angstrom": [[10.88, 0.0, 0.0], [0.0, 10.88, 0.0], [0.0, 0.0, 29.947]], "sites_fractional": [["Si", 0.0208, 0.0176, 0.4535], ["Si", 0.237, 0.2129, 0.4544], ["Si", 0.0241, 0.5295, 0.4598], ["Si", 0.2295, 0.7397, 0.4516], ["Si", 0.5266, 0.0179, 0.4544], ["Si", 0.7329, 0.226, 0.452], ["Si", 0.5099, 0.5185, 0.452], ["Si", 0.7266, 0.7136, 0.4542], ["Si", 0.1302, 0.3753, 0.416], ["Si", 0.3794, 0.1169, 0.4079], ["Si", 0.1247, 0.8793, 0.4065], ["Si", 0.3708, 0.627, 0.408], ["Si", 0.6217, 0.3722, 0.4102], ["Si", 0.8784, 0.1241, 0.4083], ["Si", 0.6309, 0.871, 0.4111], ["Si", 0.8764, 0.617, 0.4101], ["Si", 0.0025, 0.2556, 0.3653], ["Si", 0.2522, 0.9983, 0.3617], ["Si", 0.9974, 0.7492, 0.3637], ["Si", 0.2477, 0.4966, 0.3644], ["Si", 0.4983, 0.2498, 0.3633], ["Si", 0.7522, 0.998, 0.3637], ["Si", 0.5003, 0.7525, 0.3639], ["Si", 0.749, 0.4957, 0.3639], ["Si", 0.125, 0.125, 0.3179], ["Si", 0.375, 0.375, 0.3179], ["Si", 0.125, 0.625, 0.3179], ["Si", 0.375, 0.875, 0.3179], ["Si", 0.625, 0.125, 0.3179], ["Si", 0.875, 0.375, 0.3179], ["Si", 0.625, 0.625, 0.3179], ["Si", 0.875, 0.875, 0.3179], ["Si", 0.0, 0.0, 0.2725], ["Si", 0.25, 0.25, 0.2725], ["Si", 0.0, 0.5, 0.2725], ["Si", 0.25, 0.75, 0.2725], ["Si", 0.5, 0.0, 0.2725], ["Si", 0.75, 0.25, 0.2725], ["Si", 0.5, 0.5, 0.2725], ["Si", 0.75, 0.75, 0.2725], ["Si", 0.125, 0.375, 0.2271], ["Si", 0.375, 0.125, 0.2271], ["Si", 0.125, 0.875, 0.2271], ["Si", 0.375, 0.625, 0.2271], ["Si", 0.625, 0.375, 0.2271], ["Si", 0.875, 0.125, 0.2271], ["Si", 0.625, 0.875, 0.2271], ["Si", 0.875, 0.625, 0.2271], ["Si", 0.0, 0.25, 0.1816], ["Si", 0.25, 0.0, 0.1816], ["Si", 0.0, 0.75, 0.1816], ["Si", 0.25, 0.5, 0.1816], ["Si", 0.5, 0.25, 0.1816], ["Si", 0.75, 0.0, 0.1816], ["Si", 0.5, 0.75, 0.1816], ["Si", 0.75, 0.5, 0.1816], ["Si", 0.125, 0.125, 0.1362], ["Si", 0.375, 0.375, 0.1362], ["Si", 0.125, 0.625, 0.1362], ["Si", 0.375, 0.875, 0.1362], ["Si", 0.625, 0.125, 0.1362], ["Si", 0.875, 0.375, 0.1362], ["Si", 0.625, 0.625, 0.1362], ["Si", 0.875, 0.875, 0.1362], ["Si", 0.0001, 0.0021, 0.0869], ["Si", 0.2525, 0.2494, 0.0916], ["Si", 0.9945, 0.5004, 0.0906], ["Si", 0.2487, 0.7536, 0.0885], ["Si", 0.4984, 0.9993, 0.089], ["Si", 0.7569, 0.2488, 0.0914], ["Si", 0.4925, 0.5034, 0.0948], ["Si", 0.7489, 0.754, 0.0889], ["Si", 0.128, 0.3762, 0.0482], ["Si", 0.3719, 0.1266, 0.0434], ["Si", 0.129, 0.8808, 0.0388], ["Si", 0.3731, 0.618, 0.0457], ["Si", 0.6228, 0.3808, 0.0554], ["Si", 0.8779, 0.1339, 0.0393], ["Si", 0.6268, 0.882, 0.0408], ["Si", 0.8673, 0.6213, 0.0431], ["Si", 0.0367, 0.2411, 0.9982], ["Si", 0.2388, 0.0284, 0.9916], ["Si", 0.0137, 0.729, 0.0008], ["Si", 0.2209, 0.5191, 0.0008], ["Si", 0.518, 0.2509, 0.0085], ["Si", 0.7217, 0.0412, 0.9948], ["Si", 0.517, 0.7245, 0.0037], ["Si", 0.7109, 0.5105, 0.0029], ["Ti", 0.9304, 0.7126, 0.6372], ["O", 0.8064, 0.0928, 0.5683], ["Ti", 0.9836, 0.9319, 0.8237], ["O", 0.478, 0.2049, 0.8972], ["O", 0.5289, 0.447, 0.6559], ["O", 0.8003, 0.2759, 0.6932], ["Ti", 0.9036, 0.2791, 0.6445], ["Ti", 0.6342, 0.3141, 0.9256], ["O", 0.3313, 0.148, 0.8244], ["O", 0.4893, 0.3406, 0.966], ["O", 0.016, 0.3142, 0.9504], ["O", 0.3215, 0.6101, 0.6695], ["O", 0.2563, 0.0661, 0.6527], ["O", 0.8282, 0.5902, 0.6541], ["O", 0.6035, 0.6545, 0.8115], ["Ti", 0.9261, 0.6971, 0.8976], ["O", 0.9344, 0.1104, 0.6454], ["O", 0.4079, 0.5205, 0.7869], ["Ti", 0.7868, 0.2565, 0.5559], ["O", 0.9957, 0.8882, 0.6043], ["O", 0.9506, 0.7644, 0.9524], ["Ti", 0.1189, 0.3984, 0.9058], ["O", 0.6986, 0.4914, 0.7277], ["O", 0.423, 0.8292, 0.7842], ["O", 0.7728, 0.2611, 0.8918], ["O", 0.6185, 0.6224, 0.981], ["O", 0.6902, 0.9647, 0.632], ["Ti", 0.6848, 0.7093, 0.5588], ["Ti", 0.1766, 0.6689, 0.867], ["Ti", 0.4319, 0.6809, 0.8115], ["O", 0.1589, 0.515, 0.744], ["Ca", 0.1799, 0.7233, 0.7333], ["O", 0.6228, 0.1567, 0.9845], ["O", 0.7643, 0.0055, 0.9443], ["Ti", 0.3424, 0.127, 0.8869], ["Ti", 0.6601, 0.5672, 0.655], ["O", 0.2842, 0.7975, 0.4975], ["O", 0.126, 0.1201, 0.4683], ["Ti", 0.8621, 0.9802, 0.614], ["O", 0.803, 0.2836, 0.4957], ["O", 0.1084, 0.1758, 0.7316], ["O", 0.5461, 0.7989, 0.5588], ["O", 0.0301, 0.8692, 0.7553], ["Ca", 0.9793, 0.7818, 0.532], ["Ti", 0.1845, 0.1492, 0.7861], ["O", 0.2292, 0.7812, 0.9051], ["O", 0.0265, 0.6373, 0.5875], ["O", 0.1913, 0.4363, 0.5317], ["O", 0.9598, 0.3675, 0.7538], ["O", 0.5305, 0.1832, 0.6376], ["O", 0.7348, 0.4094, 0.9635], ["O", 0.2372, 0.6714, 0.8077], ["O", 0.9555, 0.3388, 0.5812], ["O", 0.8257, 0.5537, 0.894], ["Ca", 0.0861, 0.002, 0.6864], ["O", 0.9729, 0.5077, 0.5109], ["O", 0.2111, 0.3196, 0.7848], ["O", 0.7822, 0.7777, 0.8796], ["O", 0.0815, 0.0704, 0.8268], ["Ti", 0.3436, 0.3779, 0.5323], ["O", 0.5964, 0.4349, 0.8894], ["O", 0.8965, 0.9798, 0.8703], ["Ca", 0.4, 0.1511, 0.697], ["O", 0.8327, 0.701, 0.7615], ["Ti", 0.7145, 0.931, 0.8898], ["Ti", 0.6884, 0.0531, 0.7822], ["O", 0.2915, 0.7711, 0.5909], ["O", 0.4016, 0.3693, 0.5906], ["O", 0.9871, 0.3586, 0.8651], ["Ti", 0.3891, 0.8524, 0.5424], ["O", 0.8001, 0.7828, 0.5908], ["O", 0.3081, 0.0058, 0.9424], ["O", 0.3185, 0.2402, 0.4997], ["O", 0.9658, 0.9477, 0.495], ["O", 0.6535, 0.0103, 0.8389], ["O", 0.2199, 0.2577, 0.8967], ["O", 0.2776, 0.0249, 0.7577], ["O", 0.7826, 0.4535, 0.8081], ["O", 0.0318, 0.358, 0.6691], ["O", 0.4632, 0.9403, 0.674], ["O", 0.3801, 0.9836, 0.5791], ["O", 0.2852, 0.3447, 0.6886], ["Ti", 0.6196, 0.8866, 0.6779], ["O", 0.4441, 0.4723, 0.498], ["Ti", 0.2495, 0.4844, 0.7944], ["O", 0.3833, 0.9619, 0.8629], ["O", 0.0593, 0.5794, 0.9006], ["Ti", 0.8273, 0.4073, 0.8657], ["Ca", 0.5795, 0.0494, 0.5702], ["O", 0.5711, 0.8617, 0.9061], ["Ti", 0.4051, 0.9976, 0.7974], ["O", 0.0615, 0.6722, 0.6707], ["Ca", 0.3904, 0.409, 0.9017], ["Ti", 0.1106, 0.3532, 0.7232], ["Ti", 0.3239, 0.9278, 0.6367], ["Ti", 0.7999, 0.3425, 0.7471], ["O", 0.7494, 0.3326, 0.6142], ["O", 0.8807, 0.8562, 0.6768], ["O", 0.4266, 0.7731, 0.9644], ["O", 0.5215, 0.0753, 0.7642], ["Ti", 0.7211, 0.5856, 0.7765], ["O", 0.121, 0.6275, 0.9919], ["O", 0.6134, 0.6193, 0.4684], ["O", 0.2173, 0.8327, 0.6696], ["O", 0.6312, 0.122, 0.4686], ["O", 0.6972, 0.932, 0.7305], ["O", 0.4199, 0.6864, 0.8722], ["Ti", 0.0542, 0.473, 0.5655], ["Ca", 0.9626, 0.1577, 0.8964], ["Ti", 0.2022, 0.6716, 0.6312], ["O", 0.6127, 0.717, 0.6737], ["O", 0.1152, 0.6502, 0.4691], ["Ti", 0.3887, 0.8452, 0.9103], ["O", 0.6152, 0.2542, 0.5546], ["O", 0.849, 0.9675, 0.787], ["Ti", 0.867, 0.8507, 0.7387], ["O", 0.7789, 0.7377, 0.505], ["O", 0.6492, 0.5745, 0.5927], ["O", 0.1239, 0.1245, 0.9804], ["O", 0.0279, 0.7679, 0.851], ["O", 0.7448, 0.2077, 0.7798], ["Ca", 0.6256, 0.6486, 0.895], ["O", 0.2003, 0.5007, 0.6132], ["Ti", 0.3395, 0.4512, 0.6483], ["O", 0.228, 0.4861, 0.8595], ["O", 0.2388, 0.4591, 0.9509], ["O", 0.4763, 0.9653, 0.5015], ["Ti", 0.5698, 0.3177, 0.612]]}, "definitions": "The barrier for holes is the channel's valence edge less the insulator's, and that for electrons is the insulator's conduction edge less the channel's. By our own rule, the glass's valence edge passes over one filled level for every 20 anions, which in oxides usually puts it 0.2 to 0.7 eV under the highest, and with nitrogen can put it further. Its conduction edge passes over up to as many empty levels that are spread over fewer than ten atoms.", "run_times": ["r²SCAN and HSE06 on the channel's crystal in our DFT code (8 atoms): 26 s on 16 vCPUs (Intel Xeon).", "melt, quench and vibrations of the glass with PET-MAD, 6 runs (112 atoms): 832 to 1,968 s each on 4 vCPUs (AMD EPYC, Intel Xeon).", "r²SCAN relaxation of the glass in our DFT code, 6 runs (112 atoms): 443 to 1,408 s each on 16 vCPUs (Intel Xeon).", "levels of the glass in our DFT code, once with HSE06 and twice with dielectric-dependent PBE0, 6 runs (112 atoms): 625 to 1,072 s each on 16 vCPUs (Intel Xeon).", "melt and quench of the insulator on the channel with PET-MAD, 10 runs (216 atoms): 428 to 1,258 s each on 16 vCPUs (AMD EPYC, Intel Xeon).", "r²SCAN relaxation of the stack in our DFT code, 10 runs (216 atoms): 122 to 504 s each on 16 vCPUs (AMD EPYC, Intel Xeon)."]}